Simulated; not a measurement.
{"formula": "RuSb", "space_group": "Pnma", "property": "Bader charges", "method": {"name": "r²SCAN, with Bader's analysis of the density", "program": "our DFT code", "known_error": "In our tests on over 100 crystals, our DFT code's and VASP's mean charges of an element differed by 0.01 e in the median, and by about 0.3 e at most, in perchlorates, where our DFT code's match a calculation with all the electrons."}, "notes": ["A Bader charge is not an oxidation state: in a salt it's usually smaller, and in an alloy it also counts how the atoms share the space.", "Our own script averages the atoms' charges, and gives any maximum of the density on a bond between two like atoms of a non-metal or metalloid to those atoms.", "Electrons between the atoms, as in an electride, count as an atom's unless the density has a maximum there.", "The values leave out spin–orbit coupling."], "values": {"mean_charges_e": {"Ru": -0.36, "Sb": 0.36}, "mean_basin_volumes_Å3": {"Ru": 17.6, "Sb": 19.4}}, "structure": {"cell": {"a": 5.885, "b": 3.807, "c": 6.607}, "sites": [["Ru", "4c", 0.0049, 0.25, 0.2077], ["Sb", "4c", 0.2008, 0.25, 0.5818]], "relaxed_in": "r²SCAN", "starting_structure": "a measured one from the Crystallography Open Database"}, "ground_state": {"method": "r²SCAN", "program": "our DFT code", "energy_above_hull_meV_per_atom": 65, "magnetic_order": "none"}, "run_times": {"this_property": ["Our DFT code, r²SCAN single point with Bader charges (8 atoms, 600 k-points): 33 s on 4 vCPUs (Intel Xeon)."]}}